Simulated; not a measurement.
{"material": "NbPd₃ on 4H-SiC(000-1)", "family": "contacts to silicon carbide", "design": {"semiconductor": "4H-SiC", "face": "(000-1)", "contact": "NbPd3"}, "name": "NbPd₃ on 4H-SiC(000-1)", "semiconductor": "4H-SiC", "semiconductor_face": "(000-1)", "contact": "NbPd3", "contact_structure": "relaxed from COD 1538101", "contact_space_group": "I4/mmm", "spin": "none, so any magnetic order is left out", "terminating_element": null, "segregated_element": null, "method": "Periodic cells of alternating semiconductor and contact, each with two interfaces and its own orientation of the contact, which takes the strain. The learned potential PET-MAD chose each cell's endings and arrangement. Our DFT code then relaxed all but the semiconductor's middle in r²SCAN (PAW, 480 eV). A barrier joins r²SCAN's Fermi level to the bulk's HSE06 band edges through the electrostatic potential in that middle, with spin–orbit coupling in the valence edge. It is the named face's, and the interface energy is the mean of that face's and the opposite one's. The interface energy is against the bulk semiconductor and the strained contact, whose strain energy is the learned potential's, at the chemical potentials given, which are in the middle of any range that is left free, and against the pure element for any added atoms. That with no reservoir has each cell at the potentials that favour it least, of those that the two crystals allow. A relaxation has settled once its forces are under 0.12 eV/Å and the next step promises under 0.03 eV, or once they are under 0.35 eV/Å and two steps have gained under 0.03 eV.", "check_against_measurements": {"summary": "This method failed its comparison with measurements on such contacts. Against 8 published barriers of cleanly laid or reacted contacts on bare 6H-SiC, it was 0.39 eV off (root mean square), and 0.18 eV too high on average. Seven more, on oxygen-covered 3C-SiC, were 0.71 eV too low. Over all 15, the difference between two contacts was 0.51 eV off, which is worse than the 0.41 eV of predicting none, and had the right sign in only 12 of 23 pairs that differ by 0.2 eV or more. Most compounds, and interface energies, are unchecked. The calculated gaps are 0.11 to 0.14 eV under the measured ones in Hara's thesis (Kyoto University). So these values are this method's, and aren't known to be a real contact's.", "properties": {}}, "notes": ["with one cell, the barrier is that of the arrangement found, and another search could give a different one", "on this polar face the barrier is rough, as the potential's slope in the semiconductor's middle is followed in a straight line to the face", "every interface is clean and at 0 K; the search lets the outer 3 to 4 Å of each crystal mix, which for a reactive metal can take up most or all of the contact, as that may be only 11 Å thick", "the search is short and can miss the lowest arrangement, and the barriers have no image lowering or band bending", "the k-mesh is shifted to leave out the zone's centre, so states at a band's very edge aren't sampled; a negative barrier means that the Fermi level lies in the band, and its size is rough", "VASP supplied the band edges' small steps from the k-mesh to the true extrema, and the spin–orbit shift", "the search could add or remove outer atoms, so the element that meets the contact needn't be the one that usually ends this face"], "electron_barrier_eV": 1.17, "hole_barrier_eV": 1.97, "hse06_band_gap_eV": 3.14, "interface_energy_J_per_m2": 1.32, "interface_energy_with_no_reservoir_J_per_m2": 1.95, "values_are": "means over the cells", "cells_without_a_result": 0, "barrier_standard_error_eV": 0.27, "barrier_standard_error_is": "from the 0.27 eV by which such a contact's cells usually scatter", "chemical_potentials_against_the_elements_eV": {"Si": -0.36, "C": -0.36, "Nb": -0.89, "Pd": -0.3}, "cells": [{"contact_face": "(001)", "contact_strains_percent": [0.4, -3.4], "area_angstrom2": 73.7, "formula": "C72Nb15Pd54Si81", "electron_barrier_eV": 1.17, "hole_barrier_eV": 1.97, "interface_energy_J_per_m2": 1.32, "rough_electron_barrier_at_the_opposite_face_eV": 1.75, "k_mesh": [6, 2, 1], "largest_force_eV_per_angstrom": 0.048, "relaxation_settled": true, "thickest_mixed_layer_angstrom": 0.0, "contact_atoms": 69, "contact_atoms_over_3.6_angstrom_from_the_semiconductors": 50, "structure_from_the_learned_potential": {"lattice_angstrom": [[4.614, 2.664, 0.0], [-9.227, 10.655, 0.0], [-2.943, 3.236, 36.444]], "species": ["Nb", "Nb", "Nb", "Nb", "Nb", "Pd", "Pd", "Pd", "Pd", "Pd", "Pd", "Pd", "Pd", "Pd", "Pd", "Pd", "Pd", "Pd", "Pd", "Pd", "Si", "Si", "Si", "Si", "Si", "Si", "Si", "Si", "Si", "C", "C", "C", "C", "C", "C", "C", "C", "C", "Si", "Si", "Si", "Si", "Si", "Si", "Si", "Si", "Si", "C", "C", "C", "C", "C", "C", "C", "C", "C", "Si", "Si", "Si", "Si", "Si", "Si", "Si", "Si", "Si", "C", "C", "C", "C", "C", "C", "C", "C", "C", "Si", "Si", "Si", "Si", "Si", "Si", "Si", "Si", "Si", "C", "C", "C", "C", "C", "C", "C", "C", "C", "Si", "Si", "Si", "Si", "Si", "Si", "Si", "Si", "Si", "C", "C", "C", "C", "C", "C", "C", "C", "C", "Si", "Si", "Si", "Si", "Si", "Si", "Si", "Si", "Si", "C", "C", "C", "C", "C", "C", "C", "C", "C", "Si", "Si", "Si", "Si", "Si", "Si", "Si", "Si", "Si", "C", "C", "C", "C", "C", "C", "C", "C", "C", "Si", "Si", "Si", "Si", "Si", "Si", "Si", "Si", "Si", "C", "C", "C", "C", "C", "C", "C", "C", "C", "Si", "Si", "Si", "Si", "Si", "Si", "Si", "Si", "Si", "Pd", "Pd", "Pd", "Pd", "Pd", "Pd", "Pd", "Pd", "Pd", "Pd", "Pd", "Pd", "Pd", "Pd", "Nb", "Nb", "Nb", "Nb", "Nb", "Pd", "Pd", "Pd", "Pd", "Pd", "Pd", "Pd", "Pd", "Pd", "Pd", "Pd", "Pd", "Pd", "Pd", "Pd", "Nb", "Nb", "Nb", "Nb", "Nb", "Pd", "Pd", "Pd", "Pd", "Pd", "Pd", "Pd", "Pd", "Pd", "Pd"], "cartesian_positions_angstrom": [[1.814, 4.966, -14.725], [-5.575, 7.104, -14.716], [0.847, 1.224, -14.73], [-4.692, 10.81, -14.723], [-1.935, 5.999, -14.693], [3.162, 2.561, -14.689], [-6.989, 9.486, -14.682], [0.409, 7.355, -14.666], [-0.522, 3.634, -14.683], [-3.285, 8.409, -14.674], [-1.415, 7.906, -12.726], [-0.018, 5.502, -12.726], [-2.921, 10.243, -12.716], [1.241, 3.03, -12.716], [-4.125, 12.754, -12.694], [-6.415, 11.395, -12.69], [-1.077, 1.712, -12.656], [-5.224, 8.9, -12.646], [-2.327, 4.186, -12.587], [-3.713, 6.569, -12.582], [-4.59, 8.004, -10.451], [-3.067, 5.337, -10.452], [-1.52, 2.682, -10.45], [-6.147, 10.659, -10.421], [-4.612, 13.324, -10.418], [1.537, 2.677, -10.392], [-3.068, 10.652, -10.388], [-0.005, 5.323, -10.377], [-1.546, 7.994, -10.376], [-4.611, 6.221, -9.784], [-3.073, 3.556, -9.784], [-6.146, 8.886, -9.779], [3.081, 3.557, -9.778], [-7.689, 11.549, -9.772], [-4.611, 11.543, -9.77], [-1.542, 6.216, -9.759], [-0.004, 3.555, -9.754], [-3.077, 8.878, -9.753], [-4.611, 6.22, -7.875], [-3.073, 3.556, -7.876], [-6.148, 8.882, -7.874], [3.077, 3.558, -7.874], [-7.689, 11.545, -7.87], [-4.615, 11.546, -7.869], [-0.002, 3.553, -7.864], [-3.079, 8.88, -7.863], [-1.541, 6.216, -7.864], [0.0, 7.106, -7.259], [-7.689, 9.769, -7.257], [1.538, 4.444, -7.257], [-1.538, 9.769, -7.258], [-6.153, 12.435, -7.257], [0.0, 1.777, -7.252], [-1.54, 4.442, -7.25], [-4.616, 9.771, -7.251], [-3.078, 7.105, -7.25], [0.0, 1.777, -5.353], [-7.689, 9.769, -5.356], [-6.151, 12.433, -5.355], [-6.15, 7.105, -5.356], [-4.614, 9.77, -5.353], [0.001, 7.106, -5.356], [-3.076, 7.105, -5.352], [1.539, 4.443, -5.356], [-1.538, 4.441, -5.352], [1.539, 0.889, -4.723], [-6.152, 8.88, -4.723], [-4.614, 11.545, -4.723], [-4.614, 6.217, -4.722], [-3.076, 8.882, -4.723], [-3.076, 3.554, -4.723], [-1.537, 6.218, -4.723], [3.075, 3.553, -4.723], [0.001, 3.553, -4.723], [1.538, 0.888, -2.832], [-6.152, 8.879, -2.832], [-4.614, 11.543, -2.832], [-4.614, 6.215, -2.832], [-3.076, 8.879, -2.832], [-3.076, 3.552, -2.832], [-1.538, 6.215, -2.832], [3.076, 3.552, -2.832], [0.0, 3.552, -2.832], [-6.152, 10.655, -2.209], [-4.614, 7.991, -2.209], [-3.076, 10.655, -2.209], [-3.076, 5.327, -2.209], [-1.538, 7.991, -2.209], [-1.538, 2.664, -2.209], [0.0, 5.327, -2.209], [0.0, 0.0, -2.209], [1.538, 2.664, -2.209], [-6.152, 10.655, -0.315], [-4.614, 7.991, -0.315], [-3.076, 10.655, -0.315], [-3.076, 5.327, -0.315], [-1.538, 7.991, -0.315], [-1.538, 2.664, -0.315], [0.0, 5.327, -0.315], [0.0, 0.0, -0.315], [1.538, 2.664, -0.315], [1.538, 0.888, 0.315], [-6.152, 8.879, 0.315], [-4.614, 11.543, 0.315], [-4.614, 6.215, 0.315], [-3.076, 8.879, 0.315], [-3.076, 3.552, 0.315], [-1.538, 6.215, 0.315], [3.076, 3.552, 0.315], [0.0, 3.552, 0.315], [1.538, 0.888, 2.203], [-6.152, 8.879, 2.203], [-4.614, 11.543, 2.203], [-4.614, 6.215, 2.203], [-3.076, 8.879, 2.203], [-3.076, 3.552, 2.203], [-1.538, 6.215, 2.203], [3.076, 3.552, 2.203], [0.0, 3.552, 2.203], [0.0, 1.776, 2.826], [-7.69, 9.767, 2.826], [-6.152, 12.431, 2.826], [-6.152, 7.103, 2.826], [-4.614, 9.767, 2.826], [0.0, 7.103, 2.826], [-3.076, 7.103, 2.826], [1.538, 4.44, 2.826], [-1.538, 4.44, 2.826], [-0.002, 1.772, 4.725], [-7.694, 9.77, 4.726], [-6.154, 12.43, 4.725], [-6.151, 7.108, 4.71], [-4.618, 9.769, 4.715], [0.005, 7.1, 4.71], [-3.074, 7.104, 4.709], [1.538, 4.434, 4.726], [-1.537, 4.433, 4.715], [1.536, 0.891, 5.372], [-6.155, 8.881, 5.36], [-4.619, 11.539, 5.365], [-4.613, 6.214, 5.337], [-3.075, 8.884, 5.336], [-3.074, 3.547, 5.361], [-1.533, 6.212, 5.336], [3.077, 3.547, 5.372], [-0.005, 3.547, 5.366], [-3.073, 8.885, 7.209], [-1.53, 6.212, 7.21], [-4.612, 6.215, 7.212], [-3.072, 3.546, 7.25], [-6.153, 8.882, 7.249], [-4.622, 11.536, 7.255], [-0.009, 3.546, 7.257], [1.533, 0.893, 7.267], [3.079, 3.542, 7.268], [-1.534, 7.991, 7.819], [-4.605, 7.995, 7.83], [-3.067, 5.331, 7.83], [-3.078, 10.643, 7.871], [-0.01, 5.328, 7.873], [-4.609, 13.305, 7.895], [1.53, 2.672, 7.896], [-1.539, 2.656, 7.903], [-6.157, 10.655, 7.901], [-1.825, 7.82, 9.669], [-4.3, 7.835, 9.675], [-3.05, 5.673, 9.676], [-3.083, 10.918, 9.744], [0.227, 5.182, 9.747], [-8.907, 10.438, 9.765], [1.514, 3.042, 9.766], [-6.456, 10.516, 9.78], [-1.81, 2.464, 9.782], [-4.885, 6.053, 11.126], [-3.108, 3.903, 11.167], [-5.864, 8.672, 11.168], [3.397, 3.305, 11.307], [1.493, 1.28, 11.304], [-4.822, 11.245, 11.335], [-0.359, 3.508, 11.336], [-3.059, 9.083, 11.336], [-1.348, 6.12, 11.34], [-3.423, 6.892, 13.337], [0.278, 5.703, 13.497], [-2.597, 10.686, 13.5], [-0.704, 2.046, 13.585], [-6.261, 11.662, 13.585], [-8.581, 10.35, 13.598], [1.611, 3.355, 13.596], [-2.043, 4.447, 13.641], [-1.166, 8.193, 13.598], [-4.846, 9.306, 13.642], [1.149, 1.534, 15.63], [-4.392, 11.132, 15.632], [-1.615, 6.337, 15.577], [2.065, 5.259, 15.621], [-5.297, 7.396, 15.551], [3.456, 2.866, 15.629], [-6.702, 9.79, 15.624], [-3.923, 5.01, 15.55], [-0.232, 3.925, 15.632], [-2.995, 8.73, 15.579], [1.607, 3.395, 17.668], [-8.54, 10.324, 17.672], [-1.151, 8.204, 17.632], [-2.091, 4.478, 17.638], [-4.845, 9.248, 17.642], [0.223, 5.805, 17.653], [-0.704, 2.063, 17.677], [-2.539, 10.585, 17.66], [-3.462, 6.868, 17.644], [-6.232, 11.654, 17.681], [-0.245, 3.937, 19.697], [3.458, 2.861, 19.716], [-3.0, 8.728, 19.701], [-3.924, 5.002, 19.689], [-6.689, 9.785, 19.706], [2.066, 5.264, 19.698], [1.149, 1.534, 19.714], [-5.306, 7.394, 19.697], [-1.62, 6.338, 19.691], [-4.381, 11.113, 19.713]]}, "structure_relaxed_in_r2scan": {"lattice_angstrom": [[4.614, 2.664, 0.0], [-9.227, 10.655, 0.0], [-2.817, 3.317, 36.388]], "species": ["Nb", "Nb", "Nb", "Nb", "Nb", "Pd", "Pd", "Pd", "Pd", "Pd", "Pd", "Pd", "Pd", "Pd", "Pd", "Pd", "Pd", "Pd", "Pd", "Pd", "Si", "Si", "Si", "Si", "Si", "Si", "Si", "Si", "Si", "C", "C", "C", "C", "C", "C", "C", "C", "C", "Si", "Si", "Si", "Si", "Si", "Si", "Si", "Si", "Si", "C", "C", "C", "C", "C", "C", "C", "C", "C", "Si", "Si", "Si", "Si", "Si", "Si", "Si", "Si", "Si", "C", "C", "C", "C", "C", "C", "C", "C", "C", "Si", "Si", "Si", "Si", "Si", "Si", "Si", "Si", "Si", "C", "C", "C", "C", "C", "C", "C", "C", "C", "Si", "Si", "Si", "Si", "Si", "Si", "Si", "Si", "Si", "C", "C", "C", "C", "C", "C", "C", "C", "C", "Si", "Si", "Si", "Si", "Si", "Si", "Si", "Si", "Si", "C", "C", "C", "C", "C", "C", "C", "C", "C", "Si", "Si", "Si", "Si", "Si", "Si", "Si", "Si", "Si", "C", "C", "C", "C", "C", "C", "C", "C", "C", "Si", "Si", "Si", "Si", "Si", "Si", "Si", "Si", "Si", "C", "C", "C", "C", "C", "C", "C", "C", "C", "Si", "Si", "Si", "Si", "Si", "Si", "Si", "Si", "Si", "Pd", "Pd", "Pd", "Pd", "Pd", "Pd", "Pd", "Pd", "Pd", "Pd", "Pd", "Pd", "Pd", "Pd", "Nb", "Nb", "Nb", "Nb", "Nb", "Pd", "Pd", "Pd", "Pd", "Pd", "Pd", "Pd", "Pd", "Pd", "Pd", "Pd", "Pd", "Pd", "Pd", "Pd", "Nb", "Nb", "Nb", "Nb", "Nb", "Pd", "Pd", "Pd", "Pd", "Pd", "Pd", "Pd", "Pd", "Pd", "Pd"], "cartesian_positions_angstrom": [[1.681, 4.889, -14.688], [-5.708, 7.032, -14.676], [0.728, 1.16, -14.686], [-4.806, 10.742, -14.68], [-2.056, 5.93, -14.646], [3.05, 2.493, -14.677], [-7.102, 9.426, -14.673], [0.293, 7.289, -14.684], [-0.656, 3.564, -14.677], [-3.41, 8.327, -14.67], [-1.53, 7.847, -12.748], [-0.128, 5.434, -12.748], [-3.042, 10.183, -12.732], [1.125, 2.956, -12.73], [-4.268, 12.718, -12.703], [-6.519, 11.29, -12.696], [-1.212, 1.667, -12.639], [-5.329, 8.809, -12.63], [-2.454, 4.136, -12.588], [-3.821, 6.488, -12.582], [-4.578, 8.011, -10.447], [-3.037, 5.351, -10.439], [-1.504, 2.684, -10.446], [-6.12, 10.676, -10.421], [-4.582, 13.336, -10.42], [1.561, 2.676, -10.413], [-3.055, 10.67, -10.411], [0.015, 5.336, -10.397], [-1.523, 8.001, -10.397], [-4.592, 6.229, -9.779], [-3.054, 3.564, -9.78], [-6.132, 8.898, -9.779], [3.1, 3.559, -9.777], [-7.664, 11.561, -9.754], [-4.586, 11.557, -9.752], [-1.515, 6.229, -9.742], [0.016, 3.565, -9.762], [-3.056, 8.889, -9.761], [-4.591, 6.23, -7.877], [-3.053, 3.565, -7.878], [-6.131, 8.894, -7.878], [3.097, 3.562, -7.878], [-7.666, 11.556, -7.869], [-4.591, 11.557, -7.869], [0.017, 3.562, -7.873], [-3.059, 8.89, -7.873], [-1.517, 6.228, -7.864], [0.022, 7.117, -7.249], [-7.668, 9.78, -7.244], [1.557, 4.451, -7.254], [-1.519, 9.779, -7.253], [-6.13, 12.443, -7.243], [0.018, 1.786, -7.247], [-1.52, 4.451, -7.244], [-4.596, 9.778, -7.246], [-3.058, 7.115, -7.243], [0.011, 1.782, -5.354], [-7.677, 9.774, -5.352], [-6.14, 12.439, -5.352], [-6.14, 7.11, -5.356], [-4.603, 9.774, -5.353], [0.013, 7.111, -5.354], [-3.065, 7.111, -5.352], [1.549, 4.446, -5.357], [-1.526, 4.445, -5.352], [1.548, 0.894, -4.719], [-6.141, 8.884, -4.719], [-4.604, 11.549, -4.719], [-4.604, 6.222, -4.719], [-3.066, 8.886, -4.72], [-3.066, 3.557, -4.719], [-1.528, 6.221, -4.72], [3.085, 3.559, -4.719], [0.01, 3.557, -4.72], [1.538, 0.888, -2.832], [-6.152, 8.879, -2.832], [-4.614, 11.543, -2.832], [-4.614, 6.215, -2.832], [-3.076, 8.879, -2.832], [-3.076, 3.552, -2.832], [-1.538, 6.215, -2.832], [3.076, 3.552, -2.832], [0.0, 3.552, -2.832], [-6.152, 10.655, -2.209], [-4.614, 7.991, -2.209], [-3.076, 10.655, -2.209], [-3.076, 5.327, -2.209], [-1.538, 7.991, -2.209], [-1.538, 2.664, -2.209], [0.0, 5.327, -2.209], [0.0, 0.0, -2.209], [1.538, 2.664, -2.209], [-6.152, 10.655, -0.315], [-4.614, 7.991, -0.315], [-3.076, 10.655, -0.315], [-3.076, 5.327, -0.315], [-1.538, 7.991, -0.315], [-1.538, 2.664, -0.315], [0.0, 5.327, -0.315], [0.0, 0.0, -0.315], [1.538, 2.664, -0.315], [1.538, 0.888, 0.315], [-6.152, 8.879, 0.315], [-4.614, 11.543, 0.315], [-4.614, 6.215, 0.315], [-3.076, 8.879, 0.315], [-3.076, 3.552, 0.315], [-1.538, 6.215, 0.315], [3.076, 3.552, 0.315], [0.0, 3.552, 0.315], [1.538, 0.888, 2.203], [-6.152, 8.879, 2.203], [-4.614, 11.543, 2.203], [-4.614, 6.215, 2.203], [-3.076, 8.879, 2.203], [-3.076, 3.552, 2.203], [-1.538, 6.215, 2.203], [3.076, 3.552, 2.203], [0.0, 3.552, 2.203], [0.0, 1.776, 2.826], [-7.69, 9.767, 2.826], [-6.152, 12.431, 2.826], [-6.152, 7.103, 2.826], [-4.614, 9.767, 2.826], [0.0, 7.103, 2.826], [-3.076, 7.103, 2.826], [1.538, 4.44, 2.826], [-1.538, 4.44, 2.826], [-0.001, 1.772, 4.725], [-7.694, 9.77, 4.726], [-6.153, 12.43, 4.725], [-6.15, 7.108, 4.712], [-4.617, 9.769, 4.716], [0.005, 7.1, 4.712], [-3.074, 7.104, 4.711], [1.539, 4.433, 4.726], [-1.536, 4.433, 4.716], [1.537, 0.891, 5.37], [-6.154, 8.881, 5.357], [-4.619, 11.539, 5.362], [-4.614, 6.213, 5.339], [-3.074, 8.884, 5.336], [-3.073, 3.547, 5.358], [-1.532, 6.212, 5.336], [3.078, 3.547, 5.37], [-0.004, 3.546, 5.362], [-3.075, 8.885, 7.211], [-1.53, 6.21, 7.211], [-4.614, 6.213, 7.216], [-3.071, 3.543, 7.247], [-6.155, 8.884, 7.247], [-4.622, 11.536, 7.254], [-0.007, 3.545, 7.254], [1.536, 0.894, 7.268], [3.082, 3.543, 7.268], [-1.542, 7.986, 7.831], [-4.606, 7.993, 7.829], [-3.068, 5.33, 7.829], [-3.079, 10.644, 7.868], [-0.008, 5.326, 7.87], [-4.604, 13.304, 7.896], [1.533, 2.674, 7.895], [-1.539, 2.656, 7.901], [-6.157, 10.654, 7.901], [-1.835, 7.816, 9.678], [-4.311, 7.833, 9.668], [-3.058, 5.664, 9.669], [-3.094, 10.946, 9.733], [0.247, 5.159, 9.734], [-8.898, 10.434, 9.763], [1.517, 3.054, 9.763], [-6.464, 10.493, 9.779], [-1.831, 2.468, 9.779], [-4.904, 6.044, 11.131], [-3.126, 3.932, 11.184], [-5.846, 8.637, 11.184], [3.397, 3.286, 11.3], [1.475, 1.29, 11.3], [-4.83, 11.241, 11.328], [-0.365, 3.507, 11.328], [-3.067, 9.101, 11.322], [-1.335, 6.106, 11.323], [-3.419, 6.889, 13.264], [0.289, 5.709, 13.479], [-2.603, 10.706, 13.476], [-0.697, 2.038, 13.581], [-6.266, 11.684, 13.583], [-8.559, 10.348, 13.571], [1.61, 3.39, 13.575], [-2.03, 4.417, 13.618], [-1.164, 8.206, 13.624], [-4.878, 9.335, 13.619], [1.144, 1.54, 15.609], [-4.398, 11.137, 15.61], [-1.621, 6.339, 15.528], [2.069, 5.262, 15.605], [-5.304, 7.403, 15.51], [3.451, 2.87, 15.608], [-6.707, 9.803, 15.601], [-3.921, 5.017, 15.507], [-0.235, 3.931, 15.608], [-3.007, 8.73, 15.526], [1.608, 3.402, 17.657], [-8.542, 10.334, 17.661], [-1.15, 8.207, 17.602], [-2.098, 4.487, 17.625], [-4.849, 9.244, 17.624], [0.215, 5.811, 17.627], [-0.701, 2.07, 17.653], [-2.55, 10.586, 17.632], [-3.459, 6.878, 17.616], [-6.231, 11.661, 17.654], [-0.248, 3.946, 19.66], [3.457, 2.871, 19.685], [-3.007, 8.73, 19.658], [-3.93, 5.012, 19.654], [-6.695, 9.79, 19.665], [2.063, 5.272, 19.663], [1.149, 1.54, 19.678], [-5.311, 7.395, 19.655], [-1.624, 6.346, 19.656], [-4.388, 11.118, 19.669]]}}], "notes_on_the_results": {"notes": ["the search could add or remove atoms at the chemical potentials given, as if from a reservoir, and the interface energy includes what that gained; had the two crystals been their only source, with pure elements left over, the same cells would give 1.95 J/m², or less if those elements reacted in turn"]}, "run_times": ["structure search with the learned potential PET-MAD, 2 runs (160 to 222 atoms): 697 to 807 s each on 16 vCPUs (AMD EPYC, Intel Xeon).", "r²SCAN relaxation in our DFT code (222 atoms): 1,571 s on 16 vCPUs (Intel Xeon).", "r²SCAN single point in our DFT code (222 atoms): 1,010 s on 16 vCPUs (AMD EPYC)."]}